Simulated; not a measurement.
{"formula": "CsRbCl2F8", "space_group": "I-4", "property": "electric field gradients and quadrupole couplings", "method": {"name": "r²SCAN", "program": "dft", "known_error": "In our tests on 74 crystals, 83 quadrupole couplings of various elements lay typically 10% from the measured ones, and within 25% four times in five, though small ones can be far off."}, "notes": ["The gradients are for atoms at rest. Vzz is the tensor's principal value of largest size. A coupling is the size of eQVzz/h, for the isotope's tabulated quadrupole moment Q (Stone, IAEA, INDC(NDS)-0833, 2021). A site's number counts its element's sites in the structure's order.", "The remaining notes are on the crystal's structure and ground state.", "The gap of a halide in r²SCAN is typically 25 to 35% too narrow, by our tests."], "structure": {"cell": {"a": 6.175, "c": 11.249}, "sites": [["Cs", "2a", 0, 0, 0], ["Rb", "2c", 0, 0.5, 0.25], ["Cl", "2b", 0, 0, 0.5], ["Cl", "2d", 0, 0.5, 0.75], ["F", "8g", 0.0055, 0.294, 0.4942], ["F", "8g", 0.1029, 0.7757, 0.7534]], "relaxed_in": "r²SCAN", "starting_structure": "a calculated one from the Alexandria database"}, "values": {"sites": {"Cs": {"Vzz_1e21_V_per_m2": 0.77, "asymmetry": 0.0, "isotope": "133Cs", "quadrupole_coupling_size_MHz": 0.064, "highest_NQR_line_MHz": 0.014}, "Rb": {"Vzz_1e21_V_per_m2": 1.02, "asymmetry": 0.0, "isotope": "87Rb", "quadrupole_coupling_size_MHz": 3.3, "highest_NQR_line_MHz": 1.65}, "Cl1": {"Vzz_1e21_V_per_m2": -75.9, "asymmetry": 0.0, "Vzz_axis": "along c", "isotope": "35Cl", "quadrupole_coupling_size_MHz": 150, "highest_NQR_line_MHz": 75.0}, "Cl2": {"Vzz_1e21_V_per_m2": -77.3, "asymmetry": 0.0, "Vzz_axis": "along c", "isotope": "35Cl", "quadrupole_coupling_size_MHz": 153, "highest_NQR_line_MHz": 76.4}, "F1": {"Vzz_1e21_V_per_m2": 22.9, "asymmetry": 0.14}, "F2": {"Vzz_1e21_V_per_m2": 23.4, "asymmetry": 0.13}}}, "ground_state": {"method": "r²SCAN", "program": "dft", "energy_above_hull_meV_per_atom": 23, "magnetic_order": "none"}, "notes_on_the_results": {"notes": ["By Löwdin's projections, Cl1's p orbital along the axis of Vzz holds 1.99 electrons, and the two across it 0.90 each on average; Cl2's p orbital along the axis of Vzz holds 1.98 electrons, and the two across it 0.89 each on average. These counts move charge from anions to cations, so they compare only between sites with like neighbours, and to about 0.03 electron. In our tests such counts followed large changes of a gradient, but not always those of about 10%."]}, "run_times": {"this_property": ["r²SCAN single point with electric field gradients (12 atoms, 200 k-points): 18 s on 4 vCPUs (Intel Xeon).", "r²SCAN single point (12 atoms, 200 k-points): 25 s on 4 vCPUs (Intel Xeon).", "Together these used 2.9 vCPU-minutes."]}}